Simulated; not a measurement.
{"formula": "ZnSb", "space_group": "Pbca", "property": "the elastic constants, and the bulk, shear and Young's moduli", "method": {"name": "small strains, starting from the crystal as relaxed in rVV10", "program": "VASP 6.6.1", "run_in": "rVV10", "as_run": ["VASP strained the relaxed crystal, in rVV10."], "in_general": "The cell is strained slightly along each independent direction, its atoms are relaxed, and the elastic constants are read from the stresses, in the ground state's own method and magnetic order. The moduli are Hill's means for a dense polycrystal at 0 K. They say how a perfect crystal gives at first, and nothing of when it yields or breaks. Our DFT code, VASP or ABINIT gives the forces and stresses, and our own scripts fit the constants to them. Outside our DFT code they also relax the atoms, and they correct VASP's stress for its cutoff."}, "notes": ["VASP strained the relaxed crystal, in rVV10."], "values": {"bulk_modulus_in_GPa": 46, "shear_modulus_in_GPa": 27, "Young's_modulus_in_GPa": 67}, "structure": {"cell": {"a": 6.377, "b": 7.858, "c": 8.254}, "sites": [["Zn", "8c", 0.0425, 0.107, 0.1261], ["Sb", "8c", 0.1407, 0.5834, 0.89]], "relaxed_in": "rVV10", "starting_structure": "a measured one from the Crystallography Open Database"}, "notes_on_the_results": {"notes": ["Elastic constants in GPa (atoms relaxed under strains of about 1%, x along a and y in the plane of a and b): C₁₁ = 74.5, C₁₂ = 28.8, C₁₃ = 30.1, C₂₂ = 88.8, C₂₃ = 25.2, C₃₃ = 82.4, C₄₄ = 18.5, C₅₅ = 37.2, C₆₆ = 28.1.", "A polycrystal, by Hill's mean: bulk modulus 45.9 GPa, shear modulus 26.8 GPa, Young's modulus 67.2 GPa, Poisson's ratio 0.26."]}, "run_times": {"this_calculation": ["The learned potential PET-OMat, finite-difference Hessian to precondition DFT's relaxation, 6 runs (16 atoms): 11 to 14 s each on 4 vCPUs (Intel Xeon), summing to 73 s.", "VASP, rVV10 relaxation in a fixed cell for the elastic constants, 6 runs (16 atoms, 504 k-points): from 31 min to 49 min (both of those: 3 steps) on 32 vCPUs, summing to 4.0 h.", "Together these used 127 vCPU-hours."]}}